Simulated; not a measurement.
{"formula": "SrNdAgS3", "space_group": "C2/m", "property": "effective masses", "method": {"name": "r²SCAN without spin–orbit coupling or phonons, as the bare bands' conductivity masses, averaged over each edge's carriers at 300 K", "program": "Our DFT code and BoltzTraP2 26.3.1", "known_error": "We have no test with 4f electrons in the core, and in our tests against HSE06 with spin–orbit coupling, r²SCAN's mean masses were 8% off for the electrons of 12 semiconductors and 13% off for the holes of nine, which were mostly too light."}, "notes": ["A carrier's mass is the harmonic mean over directions.", "The distance to the next band is the least at one k-point, among the states within 0.1 eV of the edge.", "Real 4f levels, which are left out, can lie within the gap, and then take the place of a band edge.", "Coordinates of k are in the reciprocal axes of the conventional cell.", "The remaining notes are on the crystal's structure and ground state.", "Nd is calculated as trivalent, with its 4f electrons held in the core, so their moment and levels are left out. Its PAW file is pslibrary's, regenerated with an added f projector that was set by agreement with VASP.", "r²SCAN puts Cu's and Ag's filled d levels too high, so such a compound's gap is typically 0.6 to 1.1 eV too narrow, and can close."], "structure": {"cell": {"a": 17.762, "b": 4.052, "c": 8.403, "beta": 103.79}, "sites": [["Ag", "4i", 0.023, 0, 0.7115], ["Sr", "4i", 0.3692, 0, 0.9289], ["Nd", "4i", 0.3356, 0, 0.4094], ["S", "2a", 0, 0, 0], ["S", "2d", 0, 0.5, 0.5], ["S", "4i", 0.1712, 0, 0.3551], ["S", "4i", 0.1787, 0, 0.8304]], "relaxed_in": "r²SCAN", "starting_structure": "a calculated one from the Open Quantum Materials Database"}, "values": {"electron_mass_mₑ": 0.45, "electron_masses_by_direction_mₑ": {"along b": 0.33, "along c": 0.36, "normal to the bc plane": 1.1}, "electron_density_of_states_mass_mₑ": 0.5, "effective_density_of_conduction_states_at_300_K_per_cm3": 8.9e+18, "conduction_bottom_at": "zone-boundary point k = (1, 0, 0)", "distance_to_the_next_conduction_band_eV": 0.64, "hole_mass_mₑ": 0.69, "hole_masses_by_direction_mₑ": {"along b": 0.34, "along c": 0.71, "normal to the bc plane": 30}, "hole_density_of_states_mass_mₑ": 1.3, "effective_density_of_valence_states_at_300_K_per_cm3": 3.7e+19, "valence_top_at": "Γ", "distance_to_the_next_valence_band_eV": 0.44}, "ground_state": {"method": "r²SCAN", "program": "our DFT code", "energy_above_hull_meV_per_atom": 9, "magnetic_order_without_4f_moments": "none"}, "run_times": {"this_property": ["Our DFT code, r²SCAN single point with band energies, 5 runs (12 atoms, 36 k-points): from 8 s (bands at 58 k-points) to 25 s (bands at 320 k-points) on 16 vCPUs (Intel Xeon), summing to 71 s.", "Our DFT code, r²SCAN single point with band energies (12 atoms, 36 k-points, bands at 14 k-points): 11 s on 4 vCPUs (Intel Xeon).", "BoltzTraP2, band interpolation and Boltzmann transport (12 atoms, 3 bands, 447 irreducible k-points): 29 s on 4 vCPUs (Intel Xeon).", "Together these used 22 vCPU-minutes."]}}